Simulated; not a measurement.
{"formula": "SrAu2SnS4", "space_group": "I222", "property": "surface energy and band edges", "of": {"face": "(0 1 0)", "termination": "AuS2, with SrSn at 1.47 Å beneath it as cut"}, "method": {"name": "r²SCAN+rVV10 on a slab, with HSE06 for the band edges that are marked so", "program": "dft", "known_error": "In our tests on ten faces, ionisation energies were on average 0.4 eV off in HSE06 and 0.8 in r²SCAN, and up to 1.1 and 1.7 too low (MgO), and seven faces' affinities 0.3 and 0.4 eV off on average, and up to 0.9 and 1.2; the surface energy is untested."}, "notes": ["Layers, chains or molecules can stay where the learned potential left them, with forces under the limit, so the outer atoms' moves are unsure.", "The cut breaks 7.6 Sr–S (3.05 Å) bonds per nm², besides 7.6 Au–S (3.11 Å) contacts, for the two new faces together.", "The slab is bare and stoichiometric. A learned potential (PET-OMat) chose its cut and starting positions, from which r²SCAN+rVV10 relaxed it, with its middle held. A reconstruction may have been missed.", "The values leave out spin–orbit coupling."], "caution": "Some of these results are doubtful; see the notes after them.", "structure": {"cell": {"a": 6.514, "b": 7.61, "c": 8.038}, "sites": [["Sr", "2a", 0, 0, 0], ["Au", "4h", 0.5, 0.3048, 0], ["Sn", "2d", 0, 0.5, 0], ["S", "8k", 0.212, 0.3086, 0.83]], "relaxed_in": "r²SCAN+rVV10", "starting_structure": "a calculated one, made by putting other elements into a structure from the Materials Project or the Crystallography Open Database and relaxing it with the learned potential PET-OMat", "slab": {"atoms": 40, "thickness_A": 19.0, "surface_cell": {"a": 6.51, "b": 8.04, "gamma": 90.0}}}, "values": {"surface_energy_J_per_m2": 0.49, "ionisation_energy_eV": 5.27, "electron_affinity_eV": 4.22, "ionisation_energy_hse06_eV": 5.51, "electron_affinity_hse06_eV": 3.96, "gap_at_face_eV": 1.05, "tensile_surface_stress_averaged_over_directions_N_per_m": 1.5, "outer_atoms_move_out_from_slab_middle_A": {"S": -0.01, "Au": 0.02}}, "ground_state": {"method": "r²SCAN+rVV10", "program": "dft", "energy_above_hull_meV_per_atom": 57, "magnetic_order": "none"}, "notes_on_the_results": {"notes": ["Relaxed in a learned potential, the crystal itself gains a little by distorting, which may have lowered this surface energy by up to 0.04 J/m².", "The remaining notes are on the crystal's structure and ground state.", "At its size, the gap in r²SCAN+rVV10 is typically 20 to 40% too narrow, by our tests, and can be under half the real one."]}, "run_times": {"this_property": ["The learned potential PET-OMat, first guess at the structure, which DFT may not use (8 atoms): 9 s on 4 vCPUs (AMD EPYC).", "The learned potential PET-OMat, screening and relaxations of candidate slabs, 5 runs (at most 128 atoms): from 90 s (1 face) to 5.9 min (12 faces) on 16 vCPUs, summing to 13 min.", "r²SCAN+rVV10 relaxation in a fixed cell, 6 runs (6 k-points, cell with vacuum): from 16 s (24 atoms, 5 steps) to 86 s (64 atoms, 7 steps) on 16 vCPUs (Intel Xeon), summing to 5.6 min.", "r²SCAN+rVV10 single point, 10 runs: from 20 s (48 atoms, 4 k-points, cell with vacuum) to 8.0 min (56 atoms, 45 k-points, cell with vacuum) on 16 vCPUs (Intel Xeon), summing to 15 min.", "r²SCAN+rVV10 single point, 6 runs: from 14 s (8 atoms, 84 k-points) to 38 s (24 atoms, 12 k-points, cell with vacuum) on 4 vCPUs (Intel Xeon), summing to 2.4 min.", "r²SCAN+rVV10 single point with band energies, 3 runs (cell with vacuum): from 44 s (40 atoms, 12 k-points, bands at 16 k-points) to 2.8 min (64 atoms, 6 k-points, bands at 14 k-points) on 16 vCPUs (Intel Xeon), summing to 6.0 min.", "r²SCAN+rVV10 single point with band energies, 2 runs (8 atoms, bands at 1 k-point): 10 s (32 k-points) and 16 s (96 k-points) on 4 vCPUs (Intel Xeon).", "HSE06 single point (8 atoms, 96 k-points): 13 s on 16 vCPUs (AMD EPYC).", "HSE06 single point, 3 runs (4 k-points, cell with vacuum): from 36 s (24 atoms) to 2.4 min (48 atoms) on 16 vCPUs (Intel Xeon), summing to 5.3 min.", "Together these used 12 vCPU-hours.", "These runs were for 4 cuts of its faces together."]}}